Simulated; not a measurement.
{"material": "amorphous Ti₅₄Nb₂₆W₂₀ oxide", "family": "optical oxide films and glasses", "design": {"base": "Ti", "second": "Nb", "second_percent": 26, "third": "W", "third_percent": 20, "fourth": null, "fourth_percent": 0}, "nominal_atomic_percent": {"Nb": 7.81, "O": 69.97, "Ti": 16.22, "W": 6.01}, "method": "One cell of this glass, which learned potentials quenched from the melt and DFT then relaxed. One cell's values scatter about the glass's. Springs kept the hot anions from pairing. So fast a quench leaves more disorder than a real glass has, and the composition may really crystallise or unmix. VASP then calculated the cells in r²SCAN+rVV10 at one k-point, without spin. A cell counts as relaxed if no force is over 0.15 eV/Å. A learned potential proposes how the ions follow a strain or a field, and directions in which it slides are pinned. That can leave one cell's modulus a fifth too high. The moduli are Voigt's averages, an upper bound. Neighbours are counted within 1.32 times the cation's usual distance to its three nearest anions, and their means are over the cations. The mean bond length averages each kind of bond's median. The formation energy is from the elements' crystals and molecules, whose runs had their own cutoff and k-meshes, with no correction. The electrons' responses are plain r²SCAN's. The spectrum is of independent electrons on a finer mesh, with the empty bands raised by HSE06's shift. Tauc's line is fitted where α is 30,000 to 200,000 per cm, and no gap is given where it ends well below the cells' lowest transitions. The index is at 633 nm, from ε∞ in a finite field, with that spectrum's dispersion.", "check_against_measurements": {"summary": "Against measurements on dense films and bulk glasses of oxides and oxynitrides, this method's mean error, and its root-mean-square error in a change, were: density 1% low and 5% (45 cases); Young's modulus 18% low and 21% (29 cases); index 1% high and 3% (34 cases); dielectric constant κ 3% low and 37% (76 cases); Tauc gap 13% low and 23% (31 cases, and 1 with no value). Over amorphous materials of all sorts, they were 1% high and 2% for 50 bond lengths, and 1% high and 13% for 53 coordination numbers. No formation energy or thermal conductivity was compared.", "properties": {"density": {"bar": "met", "least_change_taken_as_resolved": "12%"}, "Young's modulus": {"bar": "missed, with an error in a change of 21% (23% among films), against a bar of 11% and 64% for predicting no change", "least_change_taken_as_resolved": "26%"}, "refractive index": {"bar": "missed, with an error in a change of 4.1% among films, against a bar of 3.5% and 19% for predicting no change", "least_change_taken_as_resolved": "7%"}, "dielectric constant κ": {"bar": "missed, with an error in a change of 37% (45% among films), against a bar of 15% and 90% for predicting no change", "least_change_taken_as_resolved": "57%"}, "Tauc gap": {"bar": "missed, with an error in a change of 23%, against a bar of 9% and 39% for predicting no change", "least_change_taken_as_resolved": "26%"}, "mean bond length": {"bar": "missed, with an error in a change of 2.7% among films, against a bar of 2% and 22% for predicting no change", "least_change_taken_as_resolved": "4%"}, "mean coordination number": {"bar": "missed, with an error in a change of 13% (15% among films), against a bar of 10% and 69% for predicting no change", "least_change_taken_as_resolved": "17%"}}}, "atoms_in_the_cell": {"Nb": 8, "O": 70, "Ti": 16, "W": 6}, "density_g_per_cm3": 4.615, "youngs_modulus_gpa": 77.974, "mean_coordination": 5.467, "mean_bond_length_angstrom": 1.916, "formation_energy_ev_per_atom": -2.891, "static_dielectric_constant": 21.245, "refractive_index": 2.223, "tauc_gap_ev": 3.924, "bulk_modulus_gpa": 56.742, "shear_modulus_gpa": 30.675, "electronic_dielectric_constant": 4.652, "hse06_gap_between_levels_at_gamma_ev": 4.044, "failures": [], "structure_from_the_learned_potential": {"cubic_cell_side_angstrom": 11.08, "positions_angstrom": {"Nb": [[6.01, 4.843, 8.586], [11.078, 5.275, 8.553], [2.108, 4.142, 11.068], [6.502, 1.722, 8.756], [7.692, 10.664, 4.426], [5.301, 3.612, 3.284], [3.478, 7.496, 9.886], [10.552, 6.817, 5.543]], "O": [[8.93, 4.144, 6.196], [9.413, 10.787, 5.682], [2.375, 3.946, 5.661], [0.65, 5.685, 4.242], [8.963, 1.109, 3.774], [5.059, 7.167, 0.235], [5.16, 3.158, 8.491], [7.844, 8.863, 4.058], [8.65, 3.663, 1.893], [9.227, 7.232, 6.797], [0.347, 6.999, 9.181], [11.075, 0.909, 8.671], [10.35, 8.293, 4.297], [8.354, 1.084, 7.987], [5.606, 2.279, 2.106], [10.743, 10.374, 10.84], [2.75, 9.102, 4.635], [4.848, 8.65, 6.36], [0.353, 8.135, 0.595], [4.61, 2.818, 4.851], [4.39, 0.515, 0.434], [10.986, 9.618, 8.154], [10.795, 2.424, 3.245], [2.396, 6.494, 0.032], [5.065, 8.147, 3.159], [6.792, 7.135, 8.873], [0.084, 10.714, 3.394], [8.807, 6.35, 4.389], [1.601, 4.576, 9.312], [6.872, 4.113, 4.239], [4.529, 5.717, 9.372], [1.264, 8.667, 2.712], [3.349, 4.275, 3.215], [4.337, 9.281, 9.955], [6.469, 0.109, 3.153], [5.63, 5.153, 2.098], [3.294, 6.5, 5.316], [2.906, 9.91, 7.302], [0.292, 5.472, 6.78], [5.389, 0.37, 8.11], [6.576, 1.433, 10.496], [0.791, 10.819, 5.845], [7.574, 3.393, 8.296], [6.326, 9.878, 0.936], [6.494, 5.423, 6.8], [1.702, 10.865, 0.964], [9.473, 9.229, 2.007], [3.039, 7.283, 8.085], [8.326, 9.356, 7.857], [0.898, 4.885, 1.248], [7.466, 7.357, 1.842], [2.268, 0.236, 9.595], [6.695, 4.761, 10.384], [6.601, 10.797, 5.874], [1.678, 2.392, 10.983], [2.609, 6.628, 2.718], [9.173, 5.835, 8.858], [3.993, 0.398, 5.412], [2.383, 1.579, 7.197], [3.586, 9.129, 1.344], [10.396, 1.869, 0.517], [2.006, 8.842, 10.025], [10.294, 3.485, 8.709], [3.93, 4.056, 0.326], [0.934, 7.979, 6.006], [9.232, 8.231, 10.03], [10.233, 6.684, 2.154], [8.089, 0.97, 1.386], [10.373, 2.039, 6.125], [1.574, 1.675, 4.507]], "Ti": [[0.192, 9.768, 1.553], [9.18, 2.842, 7.527], [1.588, 0.085, 7.688], [0.129, 8.715, 9.788], [5.312, 5.279, 0.347], [0.527, 0.937, 10.414], [5.813, 8.293, 1.522], [4.865, 10.504, 6.595], [3.055, 1.989, 5.514], [9.494, 10.645, 7.523], [1.089, 6.704, 1.563], [3.147, 8.182, 6.485], [6.299, 0.627, 1.316], [0.872, 9.353, 4.585], [3.262, 8.334, 3.014], [7.705, 5.145, 5.432]], "W": [[8.458, 7.533, 8.587], [3.224, 10.409, 10.977], [9.382, 2.136, 1.995], [8.933, 7.705, 2.834], [10.848, 1.126, 4.661], [2.407, 5.22, 4.448]]}}, "structure_relaxed_by_dft": {"cubic_cell_side_angstrom": 11.032, "positions_angstrom": {"Nb": [[5.995, 4.816, 8.54], [0.031, 5.246, 8.533], [2.148, 4.12, 10.999], [6.473, 1.692, 8.7], [7.634, 10.655, 4.39], [5.292, 3.589, 3.276], [3.472, 7.421, 9.854], [10.476, 6.746, 5.485]], "O": [[8.934, 4.206, 6.195], [9.378, 10.745, 5.615], [2.339, 3.926, 5.669], [0.61, 5.622, 4.188], [8.873, 1.175, 3.773], [5.035, 7.108, 0.245], [5.134, 3.128, 8.462], [7.807, 8.843, 4.027], [8.556, 3.696, 1.827], [9.16, 7.206, 6.739], [0.343, 6.938, 9.227], [11.019, 0.917, 8.618], [10.306, 8.246, 4.249], [8.327, 1.087, 7.93], [5.597, 2.281, 2.076], [10.706, 10.345, 10.792], [2.742, 9.059, 4.648], [4.852, 8.593, 6.349], [0.366, 8.11, 0.627], [4.59, 2.803, 4.852], [4.374, 0.522, 0.429], [10.96, 9.56, 8.13], [10.712, 2.489, 3.259], [2.393, 6.434, 0.038], [5.05, 8.091, 3.181], [6.742, 7.11, 8.837], [0.02, 10.701, 3.373], [8.755, 6.31, 4.338], [1.662, 4.541, 9.234], [6.883, 3.999, 4.253], [4.51, 5.663, 9.34], [1.281, 8.712, 2.736], [3.321, 4.236, 3.192], [4.344, 9.219, 9.918], [6.382, 0.092, 3.125], [5.636, 5.158, 2.158], [3.293, 6.465, 5.268], [2.878, 9.837, 7.258], [0.319, 5.492, 6.764], [5.327, 0.347, 8.093], [6.584, 1.439, 10.445], [0.767, 10.786, 5.833], [7.526, 3.38, 8.216], [6.329, 9.837, 0.906], [6.452, 5.415, 6.754], [1.714, 10.812, 0.973], [9.413, 9.183, 1.938], [3.009, 7.206, 8.05], [8.299, 9.334, 7.8], [0.869, 4.825, 1.185], [7.396, 7.319, 1.811], [2.265, 0.226, 9.535], [6.708, 4.732, 10.334], [6.569, 10.804, 5.855], [1.721, 2.366, 10.923], [2.549, 6.595, 2.701], [9.128, 5.812, 8.798], [3.958, 0.37, 5.364], [2.384, 1.586, 7.174], [3.622, 9.071, 1.356], [10.372, 1.896, 0.521], [2.015, 8.788, 10.013], [10.254, 3.479, 8.724], [3.959, 4.039, 0.372], [0.92, 7.93, 5.96], [9.195, 8.206, 9.985], [10.155, 6.634, 2.118], [8.077, 0.966, 1.394], [10.322, 2.06, 6.11], [1.557, 1.662, 4.465]], "Ti": [[0.184, 9.754, 1.581], [9.157, 2.845, 7.509], [1.583, 0.087, 7.659], [0.127, 8.681, 9.775], [5.353, 5.242, 0.388], [0.522, 0.956, 10.372], [5.745, 8.283, 1.515], [4.839, 10.445, 6.563], [3.035, 1.966, 5.483], [9.477, 10.604, 7.473], [1.028, 6.629, 1.563], [3.145, 8.111, 6.467], [6.282, 0.628, 1.284], [0.865, 9.303, 4.589], [3.249, 8.285, 3.024], [7.662, 5.121, 5.398]], "W": [[8.417, 7.501, 8.54], [3.215, 10.352, 10.915], [9.325, 2.186, 1.986], [8.859, 7.684, 2.806], [10.77, 1.138, 4.634], [2.379, 5.174, 4.43]]}}, "run_times": ["melt and quench on the learned potential PET-MAD-S 1.6 (with VASP's single points, to correct its pressure), 6 runs (100 to 103 atoms): 9,106 to 13,223 s each on 4 vCPUs (Intel Xeon).", "r²SCAN+rVV10 relaxation in VASP, 6 runs (100 to 103 atoms): 545 to 9,752 s each on 16 vCPUs (AMD EPYC, Intel Xeon).", "r²SCAN response to a field in VASP, 4 runs (100 to 103 atoms): 3,234 to 5,670 s each on 16 vCPUs (AMD EPYC, Intel Xeon).", "r²SCAN+rVV10 force constants in VASP, 4 runs (100 to 103 atoms): 609 to 1,027 s each on 16 vCPUs (AMD EPYC, Intel Xeon).", "r²SCAN+rVV10 elastic constants in VASP, 6 runs (100 to 103 atoms): 1,532 to 3,253 s each on 16 vCPUs (AMD EPYC, Intel Xeon).", "HSE06 levels in VASP, 4 runs (100 to 103 atoms): 318 to 436 s each on 16 vCPUs (AMD EPYC).", "r²SCAN optical spectrum in VASP, 4 runs (100 to 103 atoms): 626 to 1,045 s each on 16 vCPUs (AMD EPYC, Intel Xeon).", "r²SCAN response to a field in VASP (again, by damped steps, as the Born charges had missed their sum rule) (100 atoms): 5,224 s on 16 vCPUs (AMD EPYC)."]}